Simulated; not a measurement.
{"property": "segregation of a dopant, solute or vacancy to a planar fault", "host": "Au", "host_structure": "fcc", "fault": "intrinsic stacking fault on (1 1 1)", "guest": "Re on a site of Au", "series": ["Guests on sites of Au at the intrinsic stacking fault on (1 1 1) in fcc Au"], "definition": "A segregation energy is that of the cell with the guest at a site, less that with it at the reference, 13.1 Å from the fault's middle. A negative one means that the fault binds the guest.", "method": "r²SCAN, with plane waves and PAW, in a fixed periodic cell of 132 sites, in which the faults lie 26 Å apart and the guest 10.1 Å from its images. The learned potential PET-MAD, which knows no charge, relaxed 15 starts, with the guest or its neighbours pushed off each site. r²SCAN relaxed every atom, from each ideal site, keeping each start's symmetry. The plane waves faded out smoothly about a cutoff of 420 eV, with Gaussian smearing of 0.2 eV, and energies are taken to zero width. It was relaxed on 4×4×1 k-points, and its energy is on 6×6×2. The DFT code's search for lower electronic states ran on each final structure, on the coarser mesh, and included magnetic ones. PBEsol and RPBE repeated the main sites as single points on r²SCAN's structures, at 330 and 330 eV. The structures were scaled by 0.990 for PBEsol and 1.018 for RPBE, which brings the pure host to that functional's own volume. There is no spin–orbit coupling, and no vibration or temperature. Neighbours are listed out to 3.56 Å, or to 1.22 times the nearest one's distance if that is more.", "known_errors": "No segregation energy has been checked directly. The changes that they imply in an intrinsic fault's energy missed their check against four measured alloys of Cu and Ag, with 5 to 10% of solute: all fell, as measured, but the median error was 75% (8 mJ/m²), and the three of Cu fell too far. Wider or longer cells, or denser k-meshes, moved the energies of ten substitutional solutes in nonmagnetic elemental metals by 0.005 eV (5%) on average, and at most by 0.02. Larger cells weren't tried in compounds. A search with three times the starts and no symmetry changed one of 13 cases drawn at random, none of them an interstitial, by over 0.01 eV. That was Ni in TiN, by 0.06, which can leave its site in several directions. A metal's expansion is an estimate, corrected by the finer mesh's stress and a guessed stiffness, and can differ by 0.05 Å from its relaxed structure's.", "doubts": ["Some of these results are doubtful; see the notes after them."], "segregation_energy_on_the_site_nearest_the_fault's_middle_eV": {"r2SCAN": 0.111, "PBEsol": 0.132, "RPBE": 0.098}, "agreement": "The methods agree on the sign. They span 0.034, or 30% of their mean size.", "lowest_site_near_the_fault": {"height_ang": -5.98, "segregation_energy_eV": {"r2SCAN": 0.009, "PBEsol": 0.005, "RPBE": 0.008}}, "sites": [{"height_ang": -1.2, "segregation_energy_eV": {"r2SCAN": 0.111, "PBEsol": 0.132, "RPBE": 0.098}, "r2SCAN": {"without_the_guest": {"stacking": "hexagonal", "neighbours_ang": "6 Au at 2.916, 3 Au at 2.925, 3 Au at 2.935", "bader_charge_e": 0.0}, "neighbours_ang": "6 Au at 2.874, 3 Au at 2.885, 3 Au at 2.896", "move_off_the_site_ang": 0.0, "bader_charge_e": 0.74, "moment_muB": 2.24, "segregation_on_the_coarser_mesh_eV": 0.071}}, {"height_ang": -3.59, "segregation_energy_eV": {"r2SCAN": 0.032, "PBEsol": 0.061, "RPBE": 0.034}, "r2SCAN": {"without_the_guest": {"stacking": "cubic", "neighbours_ang": "9 Au at 2.916, 3 Au at 2.925", "bader_charge_e": 0.0}, "neighbours_ang": "3 Au at 2.869, 9 Au at 2.879", "move_off_the_site_ang": 0.01, "bader_charge_e": 0.73, "moment_muB": 2.14, "segregation_on_the_coarser_mesh_eV": 0.013}}, {"height_ang": -5.98, "segregation_energy_eV": {"r2SCAN": 0.009, "PBEsol": 0.005, "RPBE": 0.008}, "r2SCAN": {"without_the_guest": {"stacking": "cubic", "neighbours_ang": "12 Au at 2.917", "bader_charge_e": 0.0}, "neighbours_ang": "6 Au at 2.871, 6 Au at 2.879", "move_off_the_site_ang": 0.0, "bader_charge_e": 0.73, "moment_muB": 2.07, "segregation_on_the_coarser_mesh_eV": 0.005}}, {"height_ang": -10.74, "segregation_energy_eV": {"r2SCAN": 0.002}, "r2SCAN": {"without_the_guest": {"stacking": "cubic", "neighbours_ang": "12 Au at 2.916", "bader_charge_e": 0.0}, "neighbours_ang": "6 Au at 2.871, 6 Au at 2.879", "move_off_the_site_ang": 0.0, "bader_charge_e": 0.73, "moment_muB": 2.06, "segregation_on_the_coarser_mesh_eV": 0.001}}, {"height_ang": -13.12, "role": "the reference", "stands_at_eV": 0.0, "r2SCAN": {"without_the_guest": {"stacking": "cubic", "neighbours_ang": "12 Au at 2.916", "bader_charge_e": 0.0}, "neighbours_ang": "6 Au at 2.871, 6 Au at 2.879", "move_off_the_site_ang": 0.0, "bader_charge_e": 0.73, "moment_muB": 2.06}}], "change_in_the_fault's_energy_for_each_percent_of_those_sites_mJ_per_m2": {"about": "It's an estimate for dilute guests spread at random, with no segregation. One part sums the energies on the 6 atomic planes of Au nearest the fault, and is uncertain by about 0.7, from the reference alone. The other is from the fault's own stress, as each per cent changes the lattice by −0.036%, taken as alike along all axes.", "r2SCAN": 6.0, "its_parts": {"from_the_sites": 6.6, "from_the_lattice": -0.6}}, "relaxation_volume_at_the_reference_from_the_cell's_pressure_r2SCAN_ang3": -1.9, "clean_fault_r2SCAN": {"energy_mJ_per_m2": 30.8, "expansion_along_the_normal_ang": 0.04, "volume_for_each_site_ang3": 17.57}, "perfect_crystal_r2SCAN": {"space_group": "Fm-3m (225)", "unstrained_cell_to_which_the_indices_refer": {"a_ang": 4.124, "b_ang": 4.124, "c_ang": 4.124, "alpha": 90.0, "beta": 90.0, "gamma": 90.0}, "bulk_modulus_at_fixed_shape_and_sites_GPa": 154}, "structures_r2SCAN": {"about": "The atoms are those nearest the guest, in Å from it, with z along the fault's normal.", "cell_ang": [[8.749, -5.051, 0.0], [0.0, 10.103, 0.0], [0.0, 0.0, 26.241]], "at_a_height_of_-1.2_ang": ["Re 0.000 0.000 0.000", "Au 1.429 2.493 0.004", "Au 2.874 -0.009 0.004", "Au -1.445 -2.484 0.004", "Au 1.445 -2.484 0.004", "Au -2.874 -0.009 0.004", "Au -1.429 2.493 0.004", "Au 1.436 0.829 -2.361", "Au 0.000 -1.658 -2.361", "Au -1.436 0.829 -2.361", "Au 1.430 0.825 2.380", "Au 0.000 -1.651 2.380", "Au -1.430 0.825 2.380", "Au -2.944 -1.700 -2.402", "Au 2.944 -1.700 -2.402", "Au 0.000 3.400 -2.402", "Au -2.949 -1.702 2.422", "Au 2.949 -1.702 2.422", "Au 0.000 3.405 2.422", "Au 0.000 0.000 4.806", "Au 2.902 3.365 -2.382", "Au 4.365 0.831 -2.382", "Au -1.463 -4.196 -2.382", "Au 1.463 -4.196 -2.382", "Au -4.365 0.831 -2.382", "Au -2.902 3.365 -2.382", "Au 4.367 2.521 0.004", "Au 0.000 -5.043 0.004", "Au -4.367 2.521 0.004", "Au 2.901 3.361 2.405"], "at_the_reference": ["Re 0.000 0.000 0.000", "Au 1.437 0.830 -2.343", "Au -1.437 -0.830 2.343", "Au 1.437 -0.830 2.343", "Au 0.000 -1.659 -2.343", "Au 0.000 1.659 2.343", "Au -1.437 0.830 -2.343", "Au 1.439 2.493 0.000", "Au 2.879 0.000 0.000", "Au -1.439 -2.493 0.000", "Au 1.439 -2.493 0.000", "Au -2.879 0.000 0.000", "Au -1.439 2.493 0.000", "Au 2.949 1.703 2.400", "Au -2.949 -1.703 -2.400", "Au 0.000 -3.405 2.400", "Au 2.949 -1.703 -2.400", "Au -2.949 1.703 2.400", "Au 0.000 3.405 -2.400", "Au -4.364 -0.828 2.375", "Au 2.899 3.365 -2.375", "Au -2.899 -3.365 2.375", "Au 4.364 0.828 -2.375", "Au -1.465 -4.194 -2.375", "Au 2.899 -3.365 2.375", "Au 1.465 -4.194 -2.375", "Au 4.364 -0.828 2.375", "Au -4.364 0.828 -2.375", "Au -1.465 4.194 2.375", "Au -2.899 3.365 -2.375"]}, "notes_on_the_results": {"doubts": ["In PBEsol the largest moments at the main sites are 0, 0, 0.19 and 0 μB, unlike r²SCAN's, so its energies are of another magnetic state."]}, "run_times": ["r²SCAN relaxation of the perfect crystal, in the DFT code (1 atoms): 12 s on 8 vCPUs (AMD EPYC).", "r²SCAN relaxation of a fault, with single points of it and of the perfect crystal, in the DFT code (11 atoms): 203 s on 16 vCPUs (AMD EPYC).", "a search of a guest's sites and forms on the learned potential PET-MAD (132 atoms): 43 s on 16 vCPUs (Intel Xeon).", "r²SCAN runs of the wide cell without a guest, in the DFT code, 2 runs (132 atoms): 101 to 225 s each on 16 vCPUs (AMD EPYC, Intel Xeon 6975P-C).", "r²SCAN relaxation and single point of a guest at one site, in the DFT code, 5 runs (132 atoms): 3,097 to 6,896 s each on 16 vCPUs (AMD EPYC 9755, Intel Xeon, Intel Xeon 6975P-C, Intel Xeon Platinum 8124M).", "PBEsol search for the perfect crystal's volume, in the DFT code (1 atoms): 5 s on 8 vCPUs (AMD EPYC).", "PBEsol single points on r²SCAN's structures, in the DFT code, 4 runs (132 atoms): 1,206 to 2,035 s each on 16 vCPUs (AMD EPYC).", "RPBE search for the perfect crystal's volume, in the DFT code (1 atoms): 5 s on 8 vCPUs (AMD EPYC).", "RPBE single points on r²SCAN's structures, in the DFT code, 4 runs (132 atoms): 346 to 996 s each on 16 vCPUs (AMD EPYC, Intel Xeon 6975P-C)."]}